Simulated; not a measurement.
{"formula": "MgCu2Ga3", "space_group": "Immm", "property": "relaxed structure and formation energy", "method": {"name": "r²SCAN", "program": "dft", "known_error": "On alloys and other crystals with few anions or none in our tests, it missed measured formation enthalpies by 0.05 eV per atom and volumes by 1.5% on average. Its competing phases and elements may have used any of our builds. Put on one zero, their energies agreed within 0.13 meV per atom in nine of ten, but about one magnetic run in fifty ended in another state."}, "notes": ["A learned potential took the relaxation's first steps, and DFT finished it. No distortion of lower symmetry was looked for, except any that an order of spins or orbitals brings, so the crystal may be unstable against one.", "The hull is built from a list of measured and predicted phases of these elements, in the same method. Most of those were relaxed by a learned potential and then loosely by DFT, which in a few left the potential's cell as it was.", "In our tests the cohesive energies of 22 transition metals missed by 0.4 eV per atom on average, and a compound carries its elements' errors in proportion.", "The states at the Fermi level are averaged over about 0.1 eV.", "A label such as Cu1 counts that element's sites, in the structure's order.", "The formation energy is relative to hcp Mg, fcc Cu and α-Ga.", "Our list of phases has no other structure of this formula, so none was compared."], "structure": {"cell": {"a": 3.887, "b": 7.866, "c": 12.186}, "sites": [["Mg", "4i", 0, 0, 0.376], ["Cu", "4g", 0, 0.3445, 0], ["Cu", "4j", 0.5, 0, 0.203], ["Ga", "4h", 0, 0.3416, 0.5], ["Ga", "8l", 0, 0.2087, 0.1777]], "relaxed_in": "r²SCAN", "before_relaxation": {"source": "a calculated one from the Alexandria database", "space_group": "Immm", "cell": {"a": 3.976, "b": 7.883, "c": 12.387}, "sites": [["Mg", "4i", 0, 0, 0.3767], ["Cu", "4g", 0, 0.3444, 0], ["Cu", "4j", 0.5, 0, 0.2057], ["Ga", "4h", 0, 0.3403, 0.5], ["Ga", "8l", 0, 0.2046, 0.177]]}}, "values": {"formation_energy_eV_per_atom": -0.113, "energy_above_hull_meV_per_atom": 57, "cohesive_energy_eV_per_atom": 3.12, "band_gap_eV": 0.0, "states_at_fermi_level_per_eV_per_atom": 0.28, "unenhanced_sommerfeld_coefficient_mJ_per_K2_per_mol_of_atoms": 0.67, "density_g_per_cm3": 6.43, "volume_Å3_per_atom": 15.53, "magnetic_order": "none", "dimensions_of_bonding": 3, "is_polar": false, "nearest_neighbours_Å": {"Cu–Ga": 2.42, "Mg–Cu": 2.75}, "neighbours": {"Mg": "6 Cu (4 at 2.75 and 2 at 2.87 Å), 8 Ga (2 at 2.92 and 6 at 3.08 Å) and 1 Mg at 3.02 Å", "Cu1": "4 Ga (2 at 2.42 and 2 at 2.43 Å), 1 Cu at 2.45 Å and 4 Mg at 2.75 Å", "Cu2": "8 Ga (4 at 2.56, 2 at 2.71 and 2 at 2.77 Å) and 2 Mg at 2.87 Å", "Ga1": "4 Cu (2 at 2.43 and 2 at 2.77 Å), 5 Ga (1 at 2.49 and 4 at 2.94 Å) and 2 Mg at 3.08 Å", "Ga2": "4 Cu (1 at 2.42, 2 at 2.56 and 1 at 2.71 Å), 4 Ga (2 at 2.70 and 2 at 2.94 Å) and 3 Mg (1 at 2.92 and 2 at 3.08 Å)"}, "lowest_mixture_of_other_formulas": [{"formula": "MgCuGa2", "space_group": "Cmcm", "share_of_atoms": 0.476, "formation_energy_eV_per_atom": -0.187, "structure_is_by_analogy": true}, {"formula": "Mg2Cu6Ga5", "space_group": "Pm-3", "share_of_atoms": 0.309, "formation_energy_eV_per_atom": -0.191, "structure_is_from": "the Materials Project"}, {"formula": "CuGa2", "space_group": "Fm-3m", "share_of_atoms": 0.214, "formation_energy_eV_per_atom": -0.099, "structure_is_by_analogy": true}], "energy_above_that_mixture_meV_per_atom": 57}, "notes_on_the_results": {"notes": ["The CuGa₂ in the mixture lies 21 meV per atom below a measured form, which is in space group P4/mmm (COD 1524302).", "The relaxed crystal is itself among the listed phases, one from Alexandria.", "No lower state came from starting with parallel spins."]}, "run_times": {"relaxation_and_ground_state": ["The learned potential PET-MAD, first guess at the structure, which DFT may not use (12 atoms): 20 s on 4 vCPUs (AMD EPYC).", "r²SCAN single point, 5 runs (12 atoms): from 11 s (48 k-points, spin-polarised) to 40 s (540 k-points) on 4 vCPUs, summing to 2.3 min.", "r²SCAN relaxation (12 atoms, 225 k-points, 5 steps): 22 s on 4 vCPUs (Intel Xeon 6975P-C).", "r²SCAN single point with band energies (12 atoms, 288 k-points, bands at 193 k-points): 25 s on 4 vCPUs (AMD EPYC 9R45).", "Together these used 14 vCPU-minutes."]}}